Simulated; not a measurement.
{"what": "the Si 2p and O 1s XPS lines at a defect", "defect": "a vacancy of O", "place": "4.6 Å into the amorphous SiO₂ from interface 2, monoclinic HfO₂(001) over amorphous SiO₂", "stack": "monoclinic HfO₂(001) on amorphous SiO₂", "series": ["XPS lines: the O vacancy in a stack of monoclinic HfO₂(001) on amorphous SiO₂, by its depth at interface 2, monoclinic HfO₂(001) over amorphous SiO₂"], "model": "The clean cell has 267 atoms and is 11.5 × 11.6 Å in the plane. It repeats 13 Å of monoclinic HfO₂ and 14 Å of amorphous SiO₂, with no vacuum. The periodic stack has 13 Å of monoclinic HfO₂(001), at its own lattice, and 14 Å of amorphous SiO₂, with two abrupt interfaces and no hydrogen. The glass was melted and quenched between the crystal's faces, with springs to keep the crystal whole, on the learned potential NEP89, and then annealed on the learned potential PET-MAD, while a restraint kept the layers from polarising along the normal. This one was chosen from 8 that r²SCAN relaxed, by their energies, gaps, built-in fields and odd coordinations. r²SCAN aged it by keeping whichever of 377 local disturbances lowered it, and relaxed its atoms and its period. It is one model of many possible local structures.", "method": "XPS binding energies by ΔSCF in VASP 6.6.1, with plane waves to 420 eV and PAW potentials, in the screened hybrid HSE06, the meta-GGA r²SCAN and the GGA PBEsol, each self-consistent. A binding energy is the total energy with one core electron taken from one atom, less the ground state's, with the atoms held. The valence electrons relax about the hole. The hole is spherical and has no spin, and the other core electrons are frozen, so there are no multiplets, spin–orbit splittings, satellites or widths. The structures were relaxed beforehand in our DFT code's HSE06. The runs have the one k-point (¼, ¼, ¼). The electron leaves the cell, and the hole's periodic images are removed by this study's own solution of Komsa and Pasquarello's model, with the layers' calculated optical permittivities. That leaves a lone hole at its nearest interface, with the thick layer on each side going on for ever, and with any layer of under 8.5 Å between them as it is. No layer has free carriers. The defect has the lowest form that a search found near its site, from starts that were built by rule or proposed by learned potentials. It's named as it was built, and its bonds show what it became. Only a few of the added and near atoms have a hole. Most near ones were picked for a bond to an added atom or for the largest change of their potential in our DFT code, so they aren't typical. Each charge has the spin that a search for lower electronic states found in our DFT code, and keeps it with the hole. Of the charges that stayed at the defect, those given are up to three that HSE06 has lowest as the Fermi level crosses the gap of monoclinic HfO₂, with the one at its top, and the neutral one of a bare O vacancy. None under −4 was tried, and those over +4 only for some impurities and added protons. The defect's own images are removed by that model too, with static permittivities, and its cell is lined up with the clean stack at the far atoms. The PAW files are Hf_sv_GW, O and Si_GW. VASP's warning from BRMIX comes once, as a charged cell's run starts from neutral atoms' densities, and is harmless there. Where mixing didn't settle, a run went on by direct minimisation, and any error from FEXCP is that first try's.", "known_errors": "Against measurements, this study's HSE06 values (r²SCAN's at metals) were off on average by 0.32 eV (28.4%) in 55 shifts of atoms at interfaces or defects (with the right sign in 50 of the 51 of 0.3 eV or more), 0.33 eV (12.1%) in 16 shifts between layers (with the right sign in 16 of the 16 of 0.3 eV or more) and 0.42 eV (42% of a typical shift of 1 eV) in 38 lines counted from another element's or from a metal's Fermi level. Our marks are 25% with nine right signs in ten for each of the first two groups, and 0.5 eV for the third. By those, the first misses. Without GeO₂'s values, whose miss led us to change Ge's PAW file, the first group was 0.29 eV (26.6%) off, and the first misses. 49 more measured values have no calculated one. A measured peak's assignment to a bonding is itself often inferred, and some were measured on another shell, as Ga's and Ge's 3d. Of the shifts in the first two groups, Si's 36 were 0.20 eV (10.8%) off; O's 12 were 0.50 eV (32.1%) off. As a test of the frozen core, HSE06's shifts between gas molecules were set against all-electron ΔSCF in PySCF: Si 2p was, on average over 5 shifts, 0.26 eV (12%) too large; O 1s was, on average over 15 shifts, 0.02 eV (1%) off. In r²SCAN, a cell of twice the area moved six shifts in three clean stacks by up to 0.04 eV (4% of a shift of 1 eV), and a 4 × 4 mesh of k-points by up to 0.01. A shift between two layers includes this model's interface dipole. Its error can only be judged from the band offsets, which have the functional's own error too. In our DFT code's HSE06 its barrier for holes from monoclinic HfO₂ into amorphous SiO₂, as a mean over its interfaces, is 0.44 eV (43%) under the median of 2 laboratories' measurements. Over this study's defects the size checks average 0.02, 0.03 and 0.07 eV at charges 0, ±1 and ±2 (about 9, 3 and 6% of the initial-state changes), though far-reaching forms have none. At ±3 and ±4, where few have one, the correction for the defect's images averages 0.4 eV (25%). No higher charge has one, so those are the least sure. ", "notes": ["No value is given where a run didn't converge or gave no result. That is so in HSE06 for Si156 in charge +2.", "No value is given where the hole pulls an empty level under the filled ones, and draws electrons into it, which sudden photoemission need not do. That is so in r²SCAN and PBEsol for Si156 in charge +2.", "A hole and its periodic images can pull an empty level under the filled ones, and the lowest state then has electrons in that level, which sudden photoemission need not put there. Where that happened or was likely, or the run didn't settle, the value is instead that of the state which direct minimisation reaches from the ground state's orbitals, with no empty bands, of which VASP warns. That is so in PBEsol for Si168 in charge +2."], "conventions": "A shift is positive where the binding energy is higher, and counts from a layer's mean line in the clean stack: Si 2p from that of the amorphous SiO₂ and O 1s from that of the monoclinic HfO₂. A mean line is that of the layer's regular inner atoms, with their mean initial state and the mean screening of up to three of them. A shift's initial-state part is that of the core's Kohn–Sham level in the ground state, and its final-state part is the rest, which comes from how the hole is screened. Each binding energy is calculated as a difference from the same line in a gas, and put on an absolute scale by the measured Si 2p at 107.3 eV in SiH₄ (as given in Ozaki, arXiv:1607.05544, 2016) and O 1s at 539.9 eV in H₂O (as given in Huang, J. Chem. Theory Comput., 20, 7990, 2024). A shift uses no measured value. The valence edge of monoclinic HfO₂ is its bulk's, at the layer's middle in the clean stack, in each functional's own bands, and a crystal's includes spin–orbit coupling. Its distance from this cell's last filled level is our DFT code's, with r²SCAN's for PBEsol. A measurement from the Fermi level is higher by that level's height over the edge. An IAO charge is an atom's charge in our DFT code's intrinsic atomic orbitals, in HSE06, without the hole. Atoms keep their numbers in the clean stack. A depth counts from the plane that divides two layers, which an interface's own atoms can lie on either side of. Interface 1 is monoclinic HfO₂(001) under amorphous SiO₂. Interface 2 is monoclinic HfO₂(001) over amorphous SiO₂. Added atoms follow the last. A change is an atom's binding energy with the defect, less its own in the clean stack. Places in Å count from the defect's centre, with z across the layers. In the model of the images the defect is three Gaussian charges of either sign, at that centre and 4 Å above and below it, which add up to its own and are fitted to the far atoms' levels. A size check is what a cell of twice the area, relaxed again, would add to a line's initial-state part, going by the potential at that atom in our DFT code's HSE06. The values don't include it.", "mean_lines_of_the_clean_stack": [{"line": "O 1s", "layer": "monoclinic HfO₂", "inner_atoms": 50, "of_which_a_hole_counts_in_the_mean": 3, "shift_eV": "the zero", "O 1s binding energy from the valence edge of monoclinic HfO₂, eV": {"HSE06": 527.41, "r²SCAN": 528.12, "PBEsol": 528.53}, "standard_deviation_of_their_initial_state_shifts_in_PBEsol_eV": 0.21, "slope_of_the_layer's_initial_state_shifts_along_z_in_PBEsol_eV_per_nm": 0.04, "part of the line that is screening by the other layers, in the continuum model, eV": 0.05}, {"line": "Si 2p", "layer": "amorphous SiO₂", "inner_atoms": 20, "of_which_a_hole_counts_in_the_mean": 3, "shift_eV": "the zero", "Si 2p binding energy from the valence edge of monoclinic HfO₂, eV": {"HSE06": 100.25, "r²SCAN": 100.96, "PBEsol": 101.05}, "standard_deviation_of_their_initial_state_shifts_in_PBEsol_eV": 0.18, "slope_of_the_layer's_initial_state_shifts_along_z_in_PBEsol_eV_per_nm": 0.07, "part of the line that is screening by the other layers, in the continuum model, eV": -0.1}, {"line": "O 1s", "layer": "amorphous SiO₂", "inner_atoms": 38, "of_which_a_hole_counts_in_the_mean": 3, "shift_eV": {"HSE06": 1.82, "r²SCAN": 1.88, "PBEsol": 1.8}, "O 1s binding energy from the valence edge of monoclinic HfO₂, eV": {"HSE06": 529.23, "r²SCAN": 530.0, "PBEsol": 530.33}, "standard_deviation_of_their_initial_state_shifts_in_PBEsol_eV": 0.17, "slope_of_the_layer's_initial_state_shifts_along_z_in_PBEsol_eV_per_nm": 0.07, "part of the line that is screening by the other layers, in the continuum model, eV": -0.1}], "the_same_atoms_in_the_clean_stack": [{"atom": "Si156", "place": "4.1 Å into the amorphous SiO₂ from interface 2", "bonds_angstrom": {"O132": 1.592, "O208": 1.616, "O222": 1.618, "O198": 1.622}, "iao_charge": 1.82, "Si 2p shift, eV": {"HSE06": -0.46, "r²SCAN": -0.46, "PBEsol": -0.44}, "parts_of_PBEsol's_shift_eV": {"initial_state": -0.32, "final_state": -0.12}}, {"atom": "Si168", "place": "4.2 Å into the amorphous SiO₂ from interface 2", "bonds_angstrom": {"O224": 1.6, "O198": 1.619, "O226": 1.628, "O236": 1.629}, "iao_charge": 1.85, "Si 2p shift, eV": {"HSE06": -0.02, "r²SCAN": -0.02, "PBEsol": -0.02}, "parts_of_PBEsol's_shift_eV": {"initial_state": 0.08, "final_state": -0.1}}, {"atom": "O134", "place": "1.7 Å into the amorphous SiO₂ from interface 2", "bonds_angstrom": {"Si164": 1.603, "Si188": 1.624}, "bond_angles_degrees": [162], "iao_charge": -0.92, "O 1s shift, eV": {"HSE06": 1.36, "r²SCAN": 1.43, "PBEsol": 1.34}, "parts_of_PBEsol's_shift_eV": {"initial_state": -0.02, "final_state": 1.36}}], "with_the_defect": [{"charge": "+2", "net_spin_moment_mu_B": 0, "Fermi levels at which our DFT code's HSE06 has it lowest of the charges that stayed at the defect, in eV over the valence edge of monoclinic HfO₂ where that layer comes nearest, in a gap of 5.68 eV": [0.0, 1.64], "place": "4.6 Å into the amorphous SiO₂ from interface 2", "new_bonds_angstrom": {"O134–Si168": 1.88}, "atoms_with_a_hole": [{"atom": "Si156", "which": "2.5 Å from the defect's centre", "place": "3.8 Å into the amorphous SiO₂ from interface 2", "bonds_angstrom": {"O208": 1.556, "O222": 1.558, "O132": 1.562}, "bond_angles_degrees": [111, 123, 125], "iao_charge": 1.89, "size_check_eV": 0.1}, {"atom": "Si168", "which": "1.7 Å from the defect's centre", "place": "3.8 Å into the amorphous SiO₂ from interface 2", "bonds_angstrom": {"O224": 1.573, "O236": 1.591, "O226": 1.618, "O134": 1.878}, "iao_charge": 1.85, "Si 2p shift, eV": {"HSE06": 2.38, "r²SCAN": 2.29, "PBEsol": 2.18}, "parts_of_PBEsol's_shift_eV": {"initial_state": 2.46, "final_state": -0.28}, "change_eV": {"HSE06": 2.39, "r²SCAN": 2.32, "PBEsol": 2.21}, "parts_of_PBEsol's_change_eV": {"initial_state": 2.38, "final_state": -0.17}, "size_check_eV": 0.04}, {"atom": "O134", "which": "2.2 Å from the defect's centre", "place": "2.6 Å into the amorphous SiO₂ from interface 2", "bonds_angstrom": {"Si188": 1.774, "Si164": 1.793, "Si168": 1.878}, "bond_angles_degrees": [85, 128, 146], "iao_charge": -0.85, "O 1s shift, eV": {"HSE06": 4.62, "r²SCAN": 4.61, "PBEsol": 4.4}, "parts_of_PBEsol's_shift_eV": {"initial_state": 3.44, "final_state": 0.96}, "change_eV": {"HSE06": 3.26, "r²SCAN": 3.18, "PBEsol": 3.07}, "parts_of_PBEsol's_change_eV": {"initial_state": 3.47, "final_state": -0.4}, "size_check_eV": 0.03}], "near_atoms_angstrom": {"Si168": [0.79, -1.28, 0.8], "O224": [-0.03, -1.9, -0.39], "O236": [2.0, -0.3, 0.45], "O134": [-0.45, -0.62, 2.04], "O132": [-1.54, 1.55, 1.0], "O210": [1.53, 1.32, -1.42], "Si156": [-0.24, 2.39, 0.79], "O208": [0.84, 2.0, 1.85], "Si154": [2.74, 0.9, -0.44], "Si188": [-1.69, 0.61, 2.37], "O257": [-0.78, 1.85, -2.43], "Si176": [0.57, 2.51, -1.89], "O226": [1.09, -2.42, 1.91], "O222": [0.08, 3.26, -0.46], "Si183": [-0.66, -3.11, -1.32], "Si164": [-0.17, -2.17, 2.9], "O225": [-1.5, -2.28, -2.39]}, "PBEsol's initial-state changes of the near atoms' lines, with no hole, eV": {"Si168 2p": 2.38, "O224 1s": 1.78, "O236 1s": 2.1, "O134 1s": 3.47, "O132 1s": 3.13, "O210 1s": 1.76, "Si156 2p": 3.17, "O208 1s": 2.73, "Si154 2p": 1.63, "Si188 2p": 2.35, "O257 1s": 1.31, "Si176 2p": 1.67, "O226 1s": 1.67, "O222 1s": 2.7, "Si183 2p": 1.15, "Si164 2p": 1.67, "O225 1s": 0.82}}, {"charge": "0", "net_spin_moment_mu_B": 0, "Fermi levels at which our DFT code's HSE06 has it lowest of the charges that stayed at the defect, in eV over the valence edge of monoclinic HfO₂ where that layer comes nearest, in a gap of 5.68 eV": [1.65, 5.68], "place": "4.6 Å into the amorphous SiO₂ from interface 2", "new_bonds_angstrom": {"Si156–Si168": 2.37}, "atoms_with_a_hole": [{"atom": "Si156", "which": "1.3 Å from the defect's centre", "place": "4.0 Å into the amorphous SiO₂ from interface 2", "bonds_angstrom": {"O132": 1.602, "O208": 1.627, "O222": 1.63, "Si168": 2.367}, "iao_charge": 1.37, "Si 2p shift, eV": {"HSE06": -1.2, "r²SCAN": -1.25, "PBEsol": -1.12}, "parts_of_PBEsol's_shift_eV": {"initial_state": -0.61, "final_state": -0.51}, "change_eV": {"HSE06": -0.74, "r²SCAN": -0.79, "PBEsol": -0.69}, "parts_of_PBEsol's_change_eV": {"initial_state": -0.29, "final_state": -0.4}, "size_check_eV": 0.0}, {"atom": "Si168", "which": "1.4 Å from the defect's centre", "place": "4.2 Å into the amorphous SiO₂ from interface 2", "bonds_angstrom": {"O224": 1.608, "O236": 1.642, "O226": 1.646, "Si156": 2.367}, "iao_charge": 1.4, "Si 2p shift, eV": {"HSE06": -0.72, "r²SCAN": -0.77, "PBEsol": -0.68}, "parts_of_PBEsol's_shift_eV": {"initial_state": -0.17, "final_state": -0.51}, "change_eV": {"HSE06": -0.7, "r²SCAN": -0.75, "PBEsol": -0.66}, "parts_of_PBEsol's_change_eV": {"initial_state": -0.25, "final_state": -0.41}, "size_check_eV": 0.0}, {"atom": "O134", "which": "3.4 Å from the defect's centre", "place": "1.4 Å into the amorphous SiO₂ from interface 2", "bonds_angstrom": {"Si164": 1.61, "Si188": 1.629}, "bond_angles_degrees": [149], "iao_charge": -0.93, "O 1s shift, eV": {"HSE06": 1.37, "r²SCAN": 1.44, "PBEsol": 1.35}, "parts_of_PBEsol's_shift_eV": {"initial_state": 0.05, "final_state": 1.3}, "change_eV": {"HSE06": 0.02, "r²SCAN": 0.01, "PBEsol": 0.01}, "parts_of_PBEsol's_change_eV": {"initial_state": 0.08, "final_state": -0.07}, "size_check_eV": 0.0}], "near_atoms_angstrom": {"Si156": [-0.02, 1.2, 0.61], "Si168": [0.96, -0.95, 0.45], "O224": [0.35, -2.11, -0.48], "O132": [-1.57, 1.17, 1.04], "O222": [0.26, 2.37, -0.48], "O236": [2.53, -0.57, 0.17], "O208": [0.78, 1.64, 1.96], "O226": [0.82, -1.66, 1.93], "Si176": [0.93, 2.15, -1.94], "O210": [2.21, 1.19, -1.73], "O257": [-0.21, 1.39, -2.78], "Si154": [3.12, 0.83, -0.45], "Si188": [-1.97, 0.87, 2.58], "O134": [-1.09, -0.37, 3.18], "Si164": [-0.39, -1.8, 2.97], "Si183": [-0.46, -3.24, -1.28], "O225": [-1.35, -2.43, -2.34]}, "PBEsol's initial-state changes of the near atoms' lines, with no hole, eV": {"Si156 2p": -0.29, "Si168 2p": -0.25, "O224 1s": 0.06, "O132 1s": 0.05, "O222 1s": -0.03, "O236 1s": -0.01, "O208 1s": -0.07, "O226 1s": 0.06, "Si176 2p": 0.0, "O210 1s": 0.04, "O257 1s": 0.08, "Si154 2p": -0.02, "Si188 2p": 0.02, "O134 1s": 0.08, "Si164 2p": -0.03, "Si183 2p": 0.06, "O225 1s": -0.05}}], "agreement_of_the_functionals_on_the_changes": {"margin": 0.1, "all methods": {"on_each_atom's_sign": {"agree": 4, "disagree": 0, "too_close_to_tell": 1}, "on_each_pair's_order": {"agree": 9, "disagree": 0, "too_close_to_tell": 1}}, "r²SCAN against HSE06": {"on_each_atom's_sign": {"agree": 4, "disagree": 0, "too_close_to_tell": 1}, "on_each_pair's_order": {"agree": 9, "disagree": 0, "too_close_to_tell": 1}, "mean_difference": -0.052, "mean_absolute_difference_as_percent_of_the_mean_size": 3.7, "mean_absolute_difference_in_changes_between_atoms_as_percent_of_their_mean_size": 1.4}, "PBEsol against HSE06": {"on_each_atom's_sign": {"agree": 4, "disagree": 0, "too_close_to_tell": 1}, "on_each_pair's_order": {"agree": 9, "disagree": 0, "too_close_to_tell": 1}, "mean_difference": -0.058, "mean_absolute_difference_as_percent_of_the_mean_size": 6.6, "mean_absolute_difference_in_changes_between_atoms_as_percent_of_their_mean_size": 6.3}}, "median minutes for one hole on 32 CPUs, with each functional starting from the last one's orbitals": {"PBEsol": 7.4, "r²SCAN": 8.3, "HSE06": 41.5}, "run_times": ["single points of the ground state in VASP, in PBEsol, then r²SCAN, then HSE06, 3 runs (266 to 267 atoms): 5,106 to 6,186 s each on 32 vCPUs (AMD EPYC).", "single points with a core hole in VASP, in PBEsol, then r²SCAN, then HSE06, 18 runs (266 to 267 atoms): 2,412 to 9,641 s each on 32 vCPUs (AMD EPYC, Intel Xeon).", "single points with a core hole in VASP, in PBEsol, then r²SCAN (266 atoms): 3,401 s on 32 vCPUs (AMD EPYC).", "single points with a core hole and no empty bands in VASP, from PBEsol's ground state, in PBEsol (266 atoms): 710 s on 32 vCPUs (AMD EPYC)."]}